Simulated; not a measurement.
{"formula": "Sc(TeO3)F", "space_group": "Pnna", "property": "point defect", "of": {"defect": "V on Sc's site", "site_is_one_of": [["Sc", "4c", 0.25, 0, 0.1776], ["Sc", "4d", 0.072, 0.25, 0.25]]}, "method": {"name": "HSE06 supercell at one k-point, with the atoms held where r²SCAN left them after a search in PBEsol, and corrected for its size", "program": "VASP 6.6.1, with our DFT code for the band gap and the permittivities, and pydefect 0.10.1 for the correction", "known_error": "Twelve levels of V to Ni in five semiconductors, none an oxide or halide, lay 0.2 eV too near the valence band on average and up to 0.75."}, "notes": ["Only the nearest neighbours are listed, so longer bonds may be left out.", "The remaining notes are on the crystal's structure and ground state.", "The gap in r²SCAN is typically 20 to 30% too narrow, by our tests."], "caution": "Some of these results are doubtful; see the notes after them.", "values": {"host_band_gap_eV": 4.59, "stable_charges": [1, 0, -1], "transition_levels": [{"charges": "+1/0", "above_valence_band_eV": 1.29, "below_conduction_band_eV": 3.31}, {"charges": "0/-1", "above_valence_band_eV": 3.31, "below_conduction_band_eV": 1.29}]}, "structure": {"cell": {"a": 5.796, "b": 22.125, "c": 5.538}, "sites": [["Sc", "4c", 0.25, 0, 0.1776], ["Sc", "4d", 0.072, 0.25, 0.25], ["Te", "8e", 0.2067, 0.6076, 0.8046], ["O", "8e", 0.0455, 0.1606, 0.3508], ["O", "8e", 0.0561, 0.5505, 0.5948], ["O", "8e", 0.1367, 0.5608, 0.0749], ["F", "8e", 0.1849, 0.7315, 0.5019]], "relaxed_in": "r²SCAN", "starting_structure": "a measured one from the Crystallography Open Database"}, "ground_state": {"method": "r²SCAN", "program": "our DFT code", "energy_above_hull_meV_per_atom": 0, "magnetic_order": "none"}, "notes_on_the_results": {"notes": ["Charges from +2 to −2 were calculated, in a supercell of 192 atoms whose images lie 11.6 Å apart. There, at one mean-value k-point, away from Γ, VASP relaxed 32 defect structures with PBEsol, and then, with r²SCAN, the best at each charge that the defect held. A relaxation stops, often at its first step in the second functional, once it is predicted to gain under 4 meV more in the first or 8 meV in the second, and that gain is counted. One that runs out of steps may have up to 50 meV left. The size correction (after Kumagai and Oba) uses a static permittivity taken as 11.1 to 14.3 by axis. In our DFT code's perturbation theory with r²SCAN a polar vibration is too near zero in frequency to fix the permittivity, and that vibration is taken as real and very soft.", "VASP then ran HSE06 on four of the defect's structures and on the perfect cell, with the atoms held. Those are the states that were stable in r²SCAN or might become so, with any other spin that lay lowest in PBEsol but that neither of the two could hold, and the hybrid hasn't tested any other charge. The valence-band top is the perfect cell's highest level, moved by r²SCAN's step from its k-point to the true top, and the gap of 4.6 eV is HSE06's by our DFT code. These values leave out spin–orbit coupling, which narrows the ground state's gap by 0.02 eV.", "As the Fermi level rises through the gap, the defect's charge goes from +1 to 0, then −1. (+1/0) lies 1.29 eV above the valence-band top and 3.31 eV below the conduction-band bottom. (0/−1) lies 3.31 eV above the valence-band top and 1.29 eV below the conduction-band bottom.", "Counting from the valence-band top, the study from r²SCAN's energies, in the same gap, has (+2/+1) at 0.27 eV; (+1/0) at 1.73 eV; (0/−1) at 3.32 eV.", "At a charge of +1, with one unpaired electron and 87% of the atoms' spin on one V, it has 2 O at 1.82 Å and 4 F at 1.93 to 1.99 Å, where Sc had 4 F at 2.02 to 2.07 Å and 2 O at 2.06 Å. At a charge of 0, with two unpaired electrons and 96% of the atoms' spin on one V, it has 2 O at 1.96 Å and 4 F at 1.99 Å, where Sc had 4 F at 2.02 to 2.07 Å and 2 O at 2.06 Å. At a charge of −1, with three unpaired electrons and 98% of the atoms' spin on one V, it has 4 F at 2.08 Å and 2 O at 2.12 Å, where Sc had 4 F at 2.02 to 2.07 Å and 2 O at 2.06 Å.", "At a charge of +2, HSE06 leaves a force of 0.8 eV/Å, net of any in the perfect cell, on an atom of a localised state that misses being stable by 0.32 eV, so that state might gain up to some tenths of an eV by relaxing.", "At a charge of +2, −1 and −2 at least one starting structure didn't settle, or rearranged the whole cell, and is left out. It didn't settle on every site, so a lower one may have been missed. Where V has a partly filled d or f shell, its levels are less sure, since its structures and spins come from semilocal functionals, and a hybrid too can misplace such a shell.", "HSE06 often makes so wide a gap too narrow, by a few tenths of an eV or, in the widest, by over 2 eV, so levels may lie further from one edge or both than is given, and one just inside the true gap may be missed."]}, "run_times": {"this_property": ["Our DFT code, r²SCAN single point (48 atoms, 18 k-points): 24 s on 4 vCPUs (Intel Xeon).", "Our DFT code, HSE06 single point with band energies (48 atoms, 12 k-points, bands at 1 k-point): 3.4 min on 32 vCPUs (Intel Xeon).", "Our DFT code, r²SCAN single point with band energies (48 atoms, 30 k-points, bands at 4 k-points): 24 s on 16 vCPUs (Intel Xeon).", "Our DFT code, r²SCAN DFPT Γ-point phonons, permittivity and Born charges with their ground state (48 atoms, 18 k-points, further k-points of its own for the field's response): 3.6 min on 16 vCPUs (AMD EPYC).", "pydefect, finite-size charge corrections, 22 runs: 2 to 5 s each on 4 vCPUs, summing to 66 s.", "Its runs, timed or not, include those on the perfect crystal, and the semilocal search for the defect's structures."]}}